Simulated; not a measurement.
{"formula": "CsInSnI4", "space_group": "I4mm", "property": "band gap", "method": {"name": "HSE06, without phonons or spin–orbit coupling, but for the values that name the coupling", "program": "dft", "known_error": "In our tests on 31 oxides and halides of Zn, Cd, Ga, In, Ge, Sn or Sb, HSE06's gap was nearly always narrower than the measured one, by 0.55 eV on average."}, "notes": ["The change that spin–orbit coupling makes to the gap is from HSE06 made self-consistent with it.", "If this is a halide perovskite, its gap with the coupling is far too narrow: in our tests by 0.5 eV with germanium, and in static cubic cells by 1.1 to 2.1 with tin and 1.5 with lead.", "Coordinates of k are in the reciprocal axes of the conventional cell."], "structure": {"cell": {"a": 6.094, "c": 18.136}, "sites": [["Cs", "2a", 0, 0, 0], ["In", "2a", 0, 0, 0.2756], ["Sn", "2a", 0, 0, 0.6358], ["I", "2a", 0, 0, 0.4481], ["I", "2a", 0, 0, 0.7993], ["I", "4b", 0, 0.5, 0.1368]], "relaxed_in": "r²SCAN+rVV10", "starting_structure": "a calculated one from the Alexandria database"}, "values": {"band_gap_eV": 1.22, "gap_type": "indirect, but nearly direct", "valence_top_at": "zone-boundary point k = (0.5, 0.5, 0.5)", "conduction_bottom_at": "zone-boundary point k = (0.5, 0.5, 0)", "least_direct_gap_eV": 1.23, "least_direct_gap_at": "zone-boundary point k = (0.5, 0.5, 0)", "band_gap_with_spin_orbit_eV": 1.0, "gap_type_with_spin_orbit": "direct, or nearly so", "least_direct_gap_with_spin_orbit_eV": 1.0}, "ground_state": {"method": "r²SCAN+rVV10", "program": "dft", "energy_above_hull_meV_per_atom": 99, "band_gap_eV": 0.99, "band_gap_with_spin_orbit_eV": 0.78, "magnetic_order": "none"}, "notes_on_the_results": {"notes": ["At their nearest, the two edges' k-points lie 0.17 Å⁻¹ apart."]}, "run_times": {"this_property": ["HSE06 single point with band energies, 2 runs (7 atoms): 11 s (16 k-points, bands at 1 k-point) and 48 s (75 k-points, bands at 3 k-points) on 16 vCPUs (Intel Xeon).", "HSE06+SOC single point with band energies (7 atoms, 16 k-points, bands at 1 k-point): 1.8 min on 16 vCPUs (Intel Xeon).", "Together these used 45 vCPU-minutes."]}}